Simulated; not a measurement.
{"formula": "Sc8C3OS4", "space_group": "R-3m", "property": "plasma frequency and Fermi velocity", "method": {"name": "r²SCAN", "program": "The DFT code and BoltzTraP2 26.3.1", "known_error": "In our tests on 28 metals, its plasma frequencies missed the measured ones by 13% in the median and were mostly too high, most of all in the magnets Fe and FeSn, at 1.7 and 2.6 times the measured."}, "notes": ["BoltzTraP2 interpolated the bands from 111 irreducible k-points. The sums over the Fermi surface are at 300 K, without spin–orbit coupling. The plasma frequency is Drude's, unscreened. All electrons are taken to have one mean free path λ, which isn't calculated. Correlations that make electrons heavier are left out."], "values": {"plasma_frequency_eV": 3.8, "rms_fermi_velocity_1e5_m_per_s": 5.95, "resistivity_times_mean_free_path_1e-16_ohm_m2": 20.7, "lowest_plasma_frequency_eV": 3.54, "highest_plasma_frequency_eV": 3.92, "resistivity_times_mean_free_path_along_best_axis_1e-16_ohm_m2": 19.9, "resistivity_times_mean_free_path_along_worst_axis_1e-16_ohm_m2": 22.3}, "structure": {"cell": {"a": 6.864, "c": 17.555}, "sites": [["Sc", "6c", 0, 0, 0.237], ["Sc", "18h", 0.1629, 0.8371, 0.0972], ["C", "9d", 0.5, 0, 0.5], ["O", "3b", 0, 0, 0.5], ["S", "3a", 0, 0, 0], ["S", "9e", 0.5, 0, 0]], "relaxed_in": "r²SCAN", "starting_structure": "a calculated one from the Alexandria database"}, "ground_state": {"method": "r²SCAN", "program": "dft", "energy_above_hull_meV_per_atom": 19, "magnetic_order": "none"}, "notes_on_the_results": {"notes": ["The plasma frequency is 3.92 eV in the ab plane and 3.54 along c, with a root mean square of 3.80. On their own k-mesh, these sums have 0.23 states per eV and atom at the Fermi level.", "The resistivity times λ is 19.9 × 10⁻¹⁶ Ω m² in the ab plane and 22.3 along c, with a harmonic mean of 20.7."]}, "run_times": {"this_property": ["r²SCAN single point with band energies, 3 runs (16 atoms, 6×6×6 k-mesh): from 7 s (bands at 44 k-points) to 25 s (bands at 320 k-points) on 16 vCPUs (AMD EPYC), summing to 44 s.", "BoltzTraP2, band interpolation and Boltzmann transport, 2 runs (16 atoms, 4 bands): 3 s (44 irreducible k-points) and 4 s (111 irreducible k-points) on 4 vCPUs (AMD EPYC).", "Together these used 12 vCPU-minutes."]}}